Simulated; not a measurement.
{"formula": "AgMgIrCl6", "space_group": "P-31c", "property": "Bader charges", "method": {"name": "r²SCAN, with Bader's analysis of the density", "program": "our DFT code", "known_error": "In our tests on over 100 crystals, our DFT code's and VASP's mean charges of an element differed by 0.01 e in the median, and by about 0.3 e at most, in perchlorates, where our DFT code's match a calculation with all the electrons."}, "notes": ["A Bader charge is not an oxidation state: in a salt it's usually smaller, and in an alloy it also counts how the atoms share the space.", "Our own script averages the atoms' charges, and gives any maximum of the density on a bond between two like atoms of a non-metal or metalloid to those atoms.", "The values leave out spin–orbit coupling.", "The remaining notes are on the crystal's structure and ground state.", "r²SCAN puts Cu's and Ag's filled d levels too high, so such a compound's gap is typically 1 to 2 eV too narrow, and can close.", "With spin–orbit coupling a gap in r²SCAN is usually too narrow, so it needn't be nearer the real one than the gap without."], "values": {"mean_charges_e": {"Ag": 0.67, "Mg": 1.73, "Ir": 1.05, "Cl": -0.58}, "mean_basin_volumes_Å3": {"Ag": 19.8, "Mg": 5.5, "Ir": 14.9, "Cl": 26.7}}, "structure": {"cell": {"a": 6.242, "c": 11.9}, "sites": [["Ag", "2b", 0, 0, 0], ["Mg", "2c", "1/3", "2/3", 0.25], ["Ir", "2d", "2/3", "1/3", 0.25], ["Cl", "12i", 0.0168, 0.3659, 0.6355]], "relaxed_in": "r²SCAN", "starting_structure": "a calculated one from the Alexandria database"}, "ground_state": {"method": "r²SCAN", "program": "our DFT code", "energy_above_hull_meV_per_atom": 15, "magnetic_order": "none"}, "run_times": {"this_property": ["Our DFT code, r²SCAN single point with Bader charges (18 atoms, 144 k-points): 51 s on 4 vCPUs (Intel Xeon)."]}}